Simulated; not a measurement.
{"formula": "ZrMn12", "space_group": "C2", "property": "altermagnetism and spin splitting", "method": {"name": "r²SCAN", "program": "The DFT code and BoltzTraP2 26.3.1", "known_error": "Its classing of a given order agreed with a second analysis for all 137 antiferromagnets in our tests, and r²SCAN overstated the largest splitting by 40% in the one metal that we set against photoemission (Yang et al., arXiv:2405.12575)."}, "notes": ["The remaining notes are on the crystal's structure and ground state.", "A non-collinear magnetic order, of which none was calculated, may be lower.", "r²SCAN can give a metal moments that are too large, or that the real one lacks, and can choose the wrong order.", "r²SCAN's large moments on Mn made several metals' volumes over 5% too large in our tests."], "values": {"is_altermagnet": true, "largest_spin_moment_within_a_sphere_μB": 3.71, "wave_type": "d", "mean_splitting_in_the_top_1_eV_of_filled_states_eV": 0.058, "mean_splitting_in_the_bottom_1_eV_of_empty_states_eV": 0.034, "largest_splitting_in_those_filled_states_eV": 0.316, "largest_spin_polarisation_of_a_current_percent": 8, "is_clearly_below_other_sorts_of_order": false, "best_other_order_less_best_altermagnet_meV_per_magnetic_atom": null}, "structure": {"cell": {"a": 12.445, "b": 4.936, "c": 8.86, "beta": 134.36}, "sites": [["Zr", "2a", 0, 0, 0], ["Mn", "4c", 0.0009, 0.5045, 0.2075], ["Mn", "4c", 0.0026, 0.0069, 0.3569], ["Mn", "4c", 0.1437, 0.5343, 0.6441], ["Mn", "4c", 0.2166, 0.5416, 0.2182], ["Mn", "4c", 0.2443, 0.8222, 0.9982], ["Mn", "4c", 0.2464, 0.7781, 0.4968]], "relaxed_in": "r²SCAN", "starting_structure": "a calculated one, made by putting other elements into a structure from the Materials Project or the Crystallography Open Database and relaxing it with the learned potential PET-OMat"}, "ground_state": {"method": "r²SCAN", "program": "dft", "energy_above_hull_meV_per_atom": 52, "magnetic_order": "antiferromagnetic"}, "notes_on_the_results": {"notes": ["In the calculated order, spins are opposed in all of the Mn6–Mn6 pairs at 2.47 Å and in all of the Mn5–Mn5 pairs at 2.47 Å. An element's sites are numbered as they come in the structure. The real crystal's pattern can be another.", "It is an altermagnet, of d-wave type. No translation or inversion takes one spin's atoms to the other's, but a twofold rotation does. So the two spins' bands are split, with a sign that changes across two surfaces through Γ. Of the orders that were searched, the best that isn't an altermagnet came out no higher than it. That compares the best order of each sort on the structure and k-points of the search's rougher runs, and so leaves out what each gains by relaxing. An order that alternates from cell to cell is no altermagnet. For each of the 5 distinct ways to double the cell, the one that is most like this order was also run, with no atom moved from this order's own relaxed structure. The lowest of those, which alternates across the (001) planes, lies 45 meV per Mn higher.", "The splittings leave out spin–orbit coupling, and are between each band and the same band of the other spin at its k-point. A mean splitting is over a mesh of 1,009 k-points that is skewed to keep off the planes where symmetry allows no splitting. The largest splitting found in the top 1 eV of the filled states is 0.32 eV, between −0.24 and +0.07 eV from the Fermi level, at a point near k = (0.33, 0.33, −0.44). Bands are paired in order of energy, which understates a splitting where they cross. By BoltzTraP2, at 300 K and with one relaxation time for both spins, a current is polarised by up to 8%, one way roughly along [1 3 0] and the other way roughly along [1 −3 0]. Here k is in the reciprocal axes of the conventional cell.", "Its class and wave type belong to the distorted crystal, and can be others in space group I4/mmm, with which the relaxation began.", "The remaining notes are on the crystal's structure and ground state.", "The crystal's relaxation began in space group I4/mmm with 13 atoms in the primitive cell, and didn't keep that symmetry."]}, "run_times": {"this_property": ["r²SCAN single point with band energies (13 atoms, 500 k-points, bands at 504 k-points, spin-polarised): 2.6 min on 16 vCPUs (AMD EPYC).", "BoltzTraP2, band interpolation and Boltzmann transport for one spin (13 atoms, 9 bands, 608 irreducible k-points): 4 s on 16 vCPUs (AMD EPYC).", "r²SCAN single point, 6 runs (spin-polarised): from 52 s (13 atoms, 256 k-points) to 2.2 min (26 atoms, 128 k-points) on 16 vCPUs (AMD EPYC), summing to 10 min.", "Together these used 3.4 vCPU-hours."]}}